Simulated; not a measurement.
{"formula": "KSr(BH4)3", "space_group": "Pna2_1", "property": "Pockels effect", "method": {"name": "r²SCAN perturbation theory for χ⁽²⁾, the Raman tensors, the Born charges and the vibrations at Γ, in a clamped cell at 0 K and at low optical frequency", "program": "The DFT code, with our own scripts for combining those by Veithen, Gonze and Ghosez's formula", "known_error": "The error of these figures isn't known, since our tests against measurement counted no such run."}, "notes": ["The groups that contain hydrogen are held in one orientation here. In a real crystal such groups often turn or are disordered, which can average their share of the effect away.", "The remaining notes are on the crystal's structure and ground state.", "The gap in r²SCAN is typically 20 to 30% too narrow, by our tests."], "caution": "The crystal's structure or ground state is in some doubt; see the notes after the results.", "structure": {"cell": {"a": 8.133, "b": 8.059, "c": 11.247}, "sites": [["K", "4a", 0.025, 0.0084, -0.0176], ["Sr", "4a", 0.0312, 0.4959, 0.2523], ["B", "4a", 0.0594, 0.3961, 0.5138], ["B", "4a", 0.1522, 0.8282, 0.7066], ["B", "4a", 0.2536, 0.7823, 0.3169], ["H", "4a", 0.0004, 0.7059, 0.0811], ["H", "4a", 0.0509, 0.5163, -0.0248], ["H", "4a", 0.0111, 0.8015, 0.6759], ["H", "4a", 0.2077, 0.7433, 0.2178], ["H", "4a", 0.1811, 0.7066, 0.395], ["H", "4a", 0.1525, 0.9516, 0.7691], ["H", "4a", 0.1329, 0.3231, 0.435], ["H", "4a", 0.1565, 0.483, 0.5687], ["H", "4a", 0.1005, 0.2495, 0.8249], ["H", "4a", 0.2312, 0.9313, 0.3293], ["H", "4a", 0.2627, 0.3525, 0.1186], ["H", "4a", 0.2904, 0.2116, 0.262]], "relaxed_in": "r²SCAN", "starting_structure": "a calculated one from the Materials Project"}, "values": {"largest_r_pm_per_V": null, "largest_n3r_pm_per_V": null, "largest_n3r_over_the_permittivity_along_the_field_pm_per_V": null}, "ground_state": {"method": "r²SCAN", "program": "dft", "energy_above_hull_meV_per_atom": 0, "magnetic_order": "none"}, "notes_on_the_results": {"notes": ["This run failed a check, so its figures are only in these notes, as calculated, and aren't given as values. The polar vibrations' springs are so weak, above all that of the one at 69 cm⁻¹, that an error of 0.06 eV/Å² in the force constants could change the result by more than a quarter. That vibration's kinetic energy is 60% K, 17% Sr, 13% H and 10% B.", "The electrons' response keeps r²SCAN's own gap, which is about 6.6 eV on its k-mesh, though a mesh can miss the band edges. The cell is clamped, as above its acoustic resonances, so the part that a piezoelectric strain adds is left out.", "r in pm/V, with its electrons' and its ions' parts in brackets, and x, y and z along a, b and c: r₅₁ = −0.21 (+0.05, −0.26), r₁₃ = +0.20 (+0.05, +0.15), r₂₃ = +0.19 (−0.01, +0.19), r₃₃ = +0.01 (−0.03, +0.04), r₄₂ = 0.00 (−0.01, +0.01), and symmetry gives the rest.", "The largest coefficient for any polarisation of the light and direction of the field is 0.24 pm/V, for light polarised at θ = 53° from z and φ = 0° from x, and a field at θ = 57° from z and φ = 180° from x. The clamped permittivity along that field is 6.95.", "Of that coefficient, taken as positive, the electrons give −0.03 pm/V and the ions +0.27. The ions' largest part comes from the vibration at 69 cm⁻¹ (+0.27 pm/V, with its kinetic energy 60% on K, 17% on Sr, 13% on H and 10% on B). With the force constants stiffer by an assumed error of 0.06 eV/Å², the largest r would be about 0.19 pm/V. With them as much softer, it could change far more.", "The electrons' refractive index n at low frequency is 1.572 for light polarised along a, 1.575 along b and 1.569 along c. A field E changes the refractive index n by −n³rE/2.", "The product n³r reaches 0.95 pm/V, for about the same light and field as r.", "The ratio of n³r to the clamped permittivity along the field reaches 0.14 pm/V, for about the same light and field as r.", "The remaining notes are on the crystal's structure and ground state.", "The crystal's relaxation moved far from the starting structure."]}, "run_times": {"this_property": ["r²SCAN DFPT Raman tensors and χ⁽²⁾ with their ground state (68 atoms, 2×2×2 k-mesh, 18-point k-mesh for the density and further k-points of its own for the field's response): 84 s on 16 vCPUs (AMD EPYC).", "r²SCAN DFPT Γ-point phonons, permittivity and Born charges with their ground state (68 atoms, 18 k-points, further k-points of its own for the field's response): 3.0 min on 16 vCPUs (AMD EPYC).", "Together these used 71 vCPU-minutes."]}}